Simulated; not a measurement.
{"material": "amorphous Ge₄₀Se₆₀", "nominal_atomic_percent": {"Ge": 40.0, "Se": 60.0}, "how_its_cells_were_made": "A learned potential (a NEP) cooled 6 melts of about 100 atoms (starting temperature 1200 K) at 0.7 K/ps, under 0.3 GPa, and another, PET-MAD, annealed them. VASP, in r²SCAN+rVV10 without spin, then relaxed each glass's atoms and volume at 0 K. The melts were cooled under a load, which was chosen to bring six trial glasses near their measured densities. So fast a quench leaves more disorder than a real glass has, and the composition may really crystallise or unmix.", "cell": "Number 6 of 6. One cell's values scatter about the glass's.", "atoms_in_the_cell": {"Ge": 40, "Se": 60}, "structure": {"method": "A learned potential's quench, last relaxed in r²SCAN+rVV10 by our DFT code.", "cubic_cell_side_angstrom": 14.108, "positions_angstrom": {"Ge": [[11.99, 8.47, 1.65], [8.53, 8.46, 2.47], [2.02, 3.64, 11.42], [10.57, 0.74, 0.64], [14.07, 4.43, 8.59], [8.83, 7.54, 7.73], [6.86, 0.04, 10.99], [0.28, 9.06, 7.54], [6.98, 10.18, 5.3], [9.99, 13.82, 6.07], [9.01, 13.72, 12.26], [1.05, 7.38, 10.7], [7.53, 11.74, 1.42], [2.92, 2.33, 9.36], [7.21, 10.44, 11.94], [9.22, 1.72, 4.04], [0.91, 12.37, 12.53], [12.76, 5.08, 12.11], [11.65, 6.96, 5.34], [6.3, 13.22, 3.37], [6.83, 7.27, 10.09], [11.94, 11.36, 13.6], [1.89, 5.54, 14.01], [2.99, 12.75, 3.43], [5.91, 2.9, 5.08], [3.48, 13.73, 11.38], [10.1, 4.64, 0.58], [13.94, 13.7, 1.96], [11.06, 6.23, 2.22], [3.24, 9.67, 5.41], [9.04, 2.56, 7.34], [6.76, 1.9, 9.34], [12.0, 9.54, 4.73], [3.7, 4.45, 2.72], [2.63, 1.66, 1.78], [4.15, 6.6, 12.15], [12.22, 12.03, 7.62], [11.64, 0.63, 9.23], [7.08, 6.37, 13.85], [1.78, 5.85, 5.09]], "Se": [[13.71, 13.63, 8.43], [3.62, 0.05, 9.07], [6.72, 6.48, 7.84], [11.32, 1.94, 7.01], [4.98, 7.08, 0.39], [0.48, 11.75, 0.73], [8.27, 0.15, 0.41], [5.67, 5.05, 3.79], [13.17, 11.52, 11.42], [4.51, 13.54, 5.02], [2.17, 6.27, 2.43], [10.36, 10.03, 2.68], [2.76, 2.6, 3.95], [8.69, 3.39, 9.49], [1.48, 0.56, 12.24], [10.08, 12.75, 8.41], [1.17, 10.7, 6.1], [13.56, 5.25, 0.2], [3.57, 7.39, 5.7], [14.05, 6.92, 6.5], [10.9, 2.75, 1.86], [8.71, 8.12, 0.1], [1.42, 2.71, 7.55], [12.83, 6.99, 10.64], [5.92, 11.36, 13.89], [12.25, 8.9, 13.51], [3.01, 11.46, 11.87], [9.58, 11.49, 11.99], [11.9, 12.44, 5.31], [6.91, 1.52, 3.1], [5.13, 10.33, 6.77], [11.12, 0.84, 12.45], [0.29, 1.76, 1.17], [9.13, 6.55, 3.65], [13.67, 3.18, 10.91], [10.44, 4.75, 12.34], [3.94, 3.28, 0.63], [5.21, 0.74, 12.57], [10.62, 6.04, 7.37], [12.35, 5.11, 3.89], [7.01, 5.44, 11.64], [1.75, 9.17, 9.35], [2.11, 5.51, 9.62], [12.21, 9.72, 8.2], [6.36, 12.05, 10.11], [3.25, 10.4, 3.13], [8.43, 3.78, 5.36], [9.02, 9.4, 6.25], [13.78, 8.97, 3.06], [0.84, 13.5, 4.1], [7.77, 4.37, 0.82], [11.58, 13.47, 2.32], [5.04, 3.51, 9.03], [8.01, 12.3, 4.92], [1.97, 7.95, 12.8], [6.4, 9.27, 3.13], [8.91, 8.41, 9.96], [4.99, 8.53, 10.76], [3.64, 13.66, 1.33], [7.43, 0.79, 7.31]]}}, "density": {"method": "The volume that VASP's r²SCAN+rVV10 gave after the learned potential's quench.", "known_error": "It was about 4% under the measured density in 32 chalcogenide glasses and films.", "g_per_cm3": 4.52}, "thermal_conductivity": {"method": "Calculated by the harmonic theory of Allen and Feldman, in r²SCAN+rVV10 without spin, by our plane-wave PAW DFT code. That relaxed the cell's atoms again at its volume, to 0.003 eV/Å, and found its force constants by perturbation theory, at 300 eV and Γ. They were interpolated to 4×4×4 wavevectors, with the long-ranged forces of the Born charges. A mode's diffusivity sums its couplings to the others by the heat flux, and we gave that sum's delta function a Gaussian's standard deviation of 0.41 meV, which is four spacings of the lower half of the modes. The modes have Bose–Einstein statistics, and the structure is frozen at every temperature. Anharmonicity, the long free paths of sound waves, any electrons' heat and a film's interfaces are left out.", "known_error": "It usually reads low, and it failed its check on changes. For about 35 chalcogenide glasses and films at room temperature, it gave a median of about 0.75 of the measured value, and 0.6 to 1.15 for eight in ten. Most bulk selenides read about 0.7, as did Ge₂Sb₂Te₅, the best-measured film, while one laboratory's films and two Te-rich glasses mostly read high. It followed the changes among bulk Ge–Ga–Se glasses, but among like tellurides it did worse than assuming none. Other temperatures are unchecked, and many such glasses soften or crystallise below 600 K.", "at_300_k_w_per_m_k": 0.178, "along_x_y_and_z_at_300_k_w_per_m_k": [0.195, 0.158, 0.182], "by_temperature_w_per_m_k": {"100 K": 0.155, "150 K": 0.168, "200 K": 0.173, "250 K": 0.176, "300 K": 0.178, "400 K": 0.18, "500 K": 0.181, "600 K": 0.181}}, "dielectric_response": {"method": "Perturbation theory in r²SCAN+rVV10 by our DFT code, on one shifted k-point, with the ions' part from the harmonic modes at Γ. One soft mode can dominate that part in a cell.", "known_error": "These weren't checked against measurements, and defect levels in a quenched cell's gap can inflate them. In 99 chalcogenide cells the electronic constant was a median 6% above that of a method in VASP, and the static one 9%.", "electronic_dielectric_constant": 8.09, "static_dielectric_constant": 13.7, "mean_born_charges_e": {"Ge": 2.32, "Se": -1.55}}, "run_times": ["r²SCAN+rVV10 relaxation, perturbation theory with a field and Allen–Feldman sums in our DFT code (100 atoms): 956 s on 16 vCPUs (AMD EPYC)."]}